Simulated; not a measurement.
{"formula": "NiFe2Se4", "space_group": "C2/m", "property": "band gap", "method": {"name": "HSE06, without phonons or spin–orbit coupling", "program": "dft", "known_error": "In our tests HSE06 left no gap in two magnets that are measured to have one of about 1 eV or more."}, "notes": ["The calculation keeps the crystal's symmetry, so it could miss a gap that needs orbitals or charges to order, or atoms to pair.", "The remaining notes are on the crystal's structure and ground state.", "Without a U, r²SCAN can turn an insulating sulfide or selenide with moments into a metal, as r²SCAN did GaV₄S₈ in our tests, though most such metals had no gap in HSE06 either.", "r²SCAN can give a metal moments that are too large, or that the real one lacks, and can choose the wrong order."], "caution": "The crystal's structure or ground state is in some doubt; see the notes after the results.", "values": {"band_gap_eV": 0.0}, "structure": {"cell": {"a": 15.132, "b": 3.314, "c": 7.069, "beta": 129.47}, "sites": [["Ni", "2a", 0, 0, 0], ["Fe", "4i", 0.2332, 0, 0.331], ["Se", "4i", 0.116, 0, 0.4644], ["Se", "4i", 0.3795, 0, 0.0024]], "relaxed_in": "r²SCAN", "starting_structure": "a calculated one from the Materials Cloud three-dimensional crystals database, as copied in the data set Massive Atomic Diversity"}, "ground_state": {"method": "r²SCAN", "program": "dft", "energy_above_hull_meV_per_atom": 82, "band_gap_eV": 0.0, "magnetic_order": "ferrimagnetic", "kind_of_order_is_decided_in_this_method": false}, "notes_on_the_results": {"notes": ["Neither spin has a gap at the Fermi level in HSE06.", "The remaining notes are on the crystal's structure and ground state.", "The crystal's relaxation moved far from the starting structure.", "The magnetic order is undecided, since the lowest states are too close to rank with confidence."]}, "run_times": {"this_property": ["HSE06 single point with band energies, 2 runs (7 atoms, 108 k-points, bands at 8 k-points, spin-polarised): 7.9 to 12 min each on 16 vCPUs (AMD EPYC).", "PBEsol+U single point, 6 runs (7 atoms, 24 k-points, spin-polarised): 6 to 11 s each on 4 vCPUs (AMD EPYC), summing to 53 s.", "PBEsol+U search for the lowest filling of the orbitals (7 atoms, 24 k-points, spin-polarised, light settings): 49 s on 4 vCPUs (AMD EPYC).", "Together these used 5.5 vCPU-hours."]}}